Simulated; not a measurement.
{"formula": "SrYPt2P2", "space_group": "P-3m1", "property": "relaxed structure and formation energy", "method": {"name": "r²SCAN", "program": "our DFT code", "known_error": "On compounds other than oxides and halides in our tests, it missed measured formation enthalpies by 0.06 eV per atom and volumes by 1.6% on average. Its competing phases and elements may have used any of our builds. Put on one zero, their energies agreed within 0.13 meV per atom in nine of ten, but about one magnetic run in fifty ended in another state."}, "notes": ["A learned potential took the relaxation's first steps, and DFT finished it. No distortion of lower symmetry was looked for, except any that an order of spins or orbitals brings, so the crystal may be unstable against one.", "The values with spin–orbit coupling rest on a further run, with no atom moved. All the others leave it out. In our tests on six compounds, our DFT code and VASP differed by 0.01 eV per atom on average in the coupling's effect on the formation energy.", "The hull is built from a list of measured and predicted phases of these elements, in the same method. Most of those were relaxed by a learned potential and then loosely by DFT, which in a few left the potential's cell as it was.", "In our tests the cohesive energies of 22 transition metals missed by 0.4 eV per atom on average, and a compound carries its elements' errors in proportion.", "The states at the Fermi level are averaged over about 0.1 eV.", "Our list of phases has no other structure of this formula, so none was compared."], "structure": {"cell": {"a": 4.115, "c": 8.379}, "sites": [["Sr", "1a", 0, 0, 0], ["Y", "1b", 0, 0, 0.5], ["Pt", "2d", "1/3", "2/3", 0.2725], ["P", "2d", "1/3", "2/3", 0.7359]], "relaxed_in": "r²SCAN", "before_relaxation": {"source": "a guess, made by putting other elements into a structure that a learned potential had relaxed, and scaling its cell", "space_group": "P-3m1", "cell": {"a": 4.133, "c": 8.329}, "sites": [["Sr", "1a", 0, 0, 0], ["Y", "1b", 0, 0, 0.5], ["Pt", "2d", "1/3", "2/3", 0.2784], ["P", "2d", "1/3", "2/3", 0.7314]]}}, "values": {"formation_energy_eV_per_atom": -1.398, "energy_above_hull_meV_per_atom": 0, "cohesive_energy_eV_per_atom": 5.41, "band_gap_eV": 0.0, "states_at_fermi_level_per_eV_per_atom": 0.18, "unenhanced_sommerfeld_coefficient_mJ_per_K2_per_mol_of_atoms": 0.42, "density_g_per_cm3": 8.5, "volume_Å3_per_atom": 20.48, "magnetic_order": "none", "formation_energy_with_spin_orbit_eV_per_atom": -1.383, "band_gap_with_spin_orbit_eV": 0.0, "states_at_fermi_level_with_spin_orbit_per_eV_per_atom": 0.19, "dimensions_of_bonding": 3, "is_polar": false, "nearest_neighbours_Å": {"Pt–P": 2.38, "Y–Pt": 3.05, "Sr–P": 3.25}, "neighbours": {"Sr": "6 P at 3.25 Å [SrP₆ octahedron, angles 79 to 101°]", "Y": "6 Pt at 3.05 Å and 6 P at 3.09 Å [YP₆ octahedron, angles 83 to 97°]", "Pt": "3 P at 2.38 Å and 3 Y at 3.05 Å [PtP₃ trigonal plane]", "P": "3 Pt at 2.38 Å, 3 Y at 3.09 Å and 3 Sr at 3.25 Å"}, "shortest_distances_of_other_pairs_Å": {"Sr–Pt": 3.3}, "lowest_mixture_of_other_formulas": [{"formula": "SrPtP", "space_group": "P2_13", "share_of_atoms": 0.5, "formation_energy_eV_per_atom": -1.261, "structure_is_by_analogy": true}, {"formula": "YPtP", "space_group": "P-6m2", "share_of_atoms": 0.5, "formation_energy_eV_per_atom": -1.518, "structure_is_from": "the Materials Project"}], "energy_above_that_mixture_meV_per_atom": -8}, "notes_on_the_results": {"notes": ["Through its 6 P, Sr shares faces with 2 Y, edges with 6 Sr and 6 Pt, and corners with 12 Y and 6 Pt. Through its 6 P, Y shares faces with 2 Sr, edges with 6 Y and 6 Pt, and corners with 12 Sr and 6 Pt. Through its 3 P, Pt shares edges with 3 Sr and 3 Y, and corners with 3 Sr, 3 Y and 6 Pt (Pt–P–Pt 120°).", "The formation energy is relative to fcc Sr (ferromagnetic in r²SCAN, unlike the real metal; the moments lower that metal by about 8 meV per Sr atom), hcp Y (ferromagnetic in r²SCAN, unlike the real metal; the moments lower that metal by about 40 meV per Y atom), fcc Pt and black P (measured enthalpies usually start from red P or else from white P, which lies higher).", "No lower state came from starting with parallel spins."]}, "run_times": {"relaxation_and_ground_state": ["The learned potential PET-MAD, first guess at the structure, which DFT may not use (6 atoms): 11 s on 4 vCPUs (AMD EPYC).", "Our DFT code, r²SCAN single point, 5 runs (6 atoms): from 7 s (72 k-points, spin-polarised) to 12 s (882 k-points) on 4 vCPUs (AMD EPYC), summing to 43 s.", "Our DFT code, r²SCAN relaxation (6 atoms, 405 k-points, 5 steps): 12 s on 4 vCPUs (AMD EPYC).", "Our DFT code, r²SCAN single point with band energies (6 atoms, 450 k-points, bands at 212 k-points): 16 s on 4 vCPUs (AMD EPYC).", "Our DFT code, r²SCAN single point with density of states (6 atoms, 196 k-points, 1,568-point k-mesh for the density of states): 11 s on 4 vCPUs (AMD EPYC).", "Our DFT code, r²SCAN+SOC single point with density of states (6 atoms, 196 k-points, 1,568-point k-mesh for the density of states): 11 s on 16 vCPUs (AMD EPYC).", "Together these used 9.1 vCPU-minutes."]}}